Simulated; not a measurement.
{"formula": "RbZr2(PO4)3", "space_group": "R-3c", "property": "dielectric response", "method": {"name": "r²SCAN perturbation theory, at 0 K", "program": "dft", "known_error": "In our tests against measurements, in r²SCAN, electronic permittivities under 5, in transition metals' compounds, were typically 10% off (4 crystals), and static ones under 20 were 4% off (85, mostly measured at room temperature)."}, "notes": ["The indices and the reflectance, at normal incidence, hold well below the gap and above the vibrations, and the polarisability is by Clausius and Mossotti's relation. A single permittivity is a mean over directions, and the single index and the reflectance follow from the mean electronic permittivity. The principal indices are listed lowest first, and the birefringence is their spread.", "Tensors have x along a and y in the plane of a and b, and a Born tensor is that of the atom at its site's listed position, with a row for each direction of the field. An element's sites are numbered in the structure's order.", "The listed frequencies are harmonic, at Γ and transverse, with each degenerate set given once. Stability away from Γ wasn't calculated.", "The remaining notes are on the crystal's structure and ground state.", "The gap in r²SCAN is typically 20 to 30% too narrow, by our tests."], "structure": {"cell": {"a": 8.707, "c": 24.529}, "sites": [["Rb", "6b", 0, 0, 0], ["Zr", "12c", 0, 0, 0.1511], ["P", "18e", 0.2848, 0, 0.25], ["O", "36f", 0.0262, 0.2017, 0.9004], ["O", "36f", 0.0548, 0.2143, 0.2009]], "relaxed_in": "r²SCAN", "starting_structure": "a calculated one from the Materials Cloud three-dimensional crystals database, as copied in the data set Massive Atomic Diversity"}, "values": {"static_permittivity": 9.63, "electronic_permittivity": 2.89, "ionic_permittivity": 6.74, "refractive_index": 1.7, "principal_refractive_indices": [1.689, 1.689, 1.72], "birefringence": 0.031, "reflectance_below_the_gap": 0.067, "electronic_polarisability_Å3_per_formula_unit": 24.7, "static_permittivity_tensor": [[9.7, 0, 0], [0, 9.7, 0], [0, 0, 9.5]], "electronic_permittivity_tensor": [[2.85, 0, 0], [0, 2.85, 0], [0, 0, 2.96]], "born_charges_e": [{"site": "Rb", "mean": 1.27, "tensor": [[1.18, 0.01, 0], [-0.01, 1.18, 0], [0, 0, 1.46]]}, {"site": "Zr", "mean": 5.61, "tensor": [[5.42, -0.24, 0], [0.24, 5.42, 0], [0, 0, 5.99]]}, {"site": "P", "mean": 4.36, "tensor": [[4.64, 0, 0], [0, 4.13, -0.62], [0, -0.74, 4.29]]}, {"site": "O1", "mean": -2.21, "tensor": [[-1.43, 0.8, 0.49], [0.89, -3.25, -1.13], [0.56, -1.13, -1.93]]}, {"site": "O2", "mean": -2.06, "tensor": [[-1.49, 0.62, 0.69], [0.56, -2.22, -1.16], [0.61, -1.12, -2.46]]}], "infrared_active_frequencies_cm-1": [43, 51, 111, 126, 136, 152, 156, 202, 210, 233, 238, 286, 302, 306, 373, 417, 550, 556, 561, 627, 638, 1001, 1010, 1022, 1032, 1051, 1190], "permittivity_that_each_adds": [0.04, 0.97, 0.01, 0.05, 0.03, 0.18, 0.16, 0.46, 0.01, 0.3, 0.22, 0.0, 1.92, 1.3, 0.06, 0.04, 0.0, 0.0, 0.01, 0.02, 0.01, 0.57, 0.08, 0.28, 0.0, 0.0, 0.01], "other_optical_frequencies_cm-1": [52, 80, 109, 124, 125, 129, 152, 158, 159, 169, 172, 189, 232, 261, 268, 285, 288, 297, 310, 361, 394, 413, 423, 432, 434, 443, 551, 564, 569, 581, 583, 629, 649, 1010, 1013, 1015, 1025, 1027, 1052, 1053, 1078, 1199, 1220], "highest_polar_longitudinal_frequency_cm-1": 1217}, "ground_state": {"method": "r²SCAN", "program": "dft", "energy_above_hull_meV_per_atom": 0, "magnetic_order": "none"}, "notes_on_the_results": {"notes": ["Of the 6.74 that the ions add to the mean permittivity, 1.92 comes from the vibration at 302 cm⁻¹ (kinetic energy 63% O and 34% Zr), 1.30 from that at 306 cm⁻¹ (69% O and 31% Zr) and 0.97 from that at 51 cm⁻¹ (86% Rb). The polar vibrations' mean frequency, weighted by what each adds and taken over inverse squares, is 122 cm⁻¹. That leaves out those under 51 cm⁻¹, which together add only 0.04.", "The lowest optical vibration's kinetic energy is 95% Rb, and the highest one's 65% O and 35% P.", "The structure's symmetry forbids piezoelectricity."]}, "run_times": {"this_property": ["r²SCAN DFPT Γ-point phonons, permittivity and Born charges with their ground state (36 atoms, 25 k-points, further k-points of its own for the field's response): 81 s on 16 vCPUs (AMD EPYC)."]}}